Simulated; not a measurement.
{"formula": "C24H16Cu2FeI4N8", "space_group": "P-1", "property": "relaxed structure and formation energy", "method": {"name": "r²SCAN+rVV10", "program": "dft", "known_error": "On molecular and organic crystals with hydrogen in our tests, none with a Hubbard U, it put 14 formation energies 0.1 eV per atom below their measured enthalpies, and made volumes 5% too small, on average. Its competing phases and elements may have used any of our builds. Put on one zero, their energies agreed within 0.13 meV per atom in nine of ten, but about one magnetic run in fifty ended in another state."}, "notes": ["The values with spin–orbit coupling rest on a further run, with no atom moved. All the others leave it out.", "The hull is built from a list of measured and predicted phases of these elements, in the same method. Most of those were relaxed by a learned potential and then loosely by DFT, which in a few left the potential's cell as it was.", "In our tests the cohesive energies of 22 transition metals missed by 0.4 eV per atom on average, and a compound carries its elements' errors in proportion.", "The formation energy leaves out zero-point energy, which matters with so much hydrogen.", "An organic compound can lie far above the hull and still keep, since its bonds change only over high barriers.", "The groups are judged by their atoms' distances, and leave out bonds to metals.", "A label such as C1 counts that element's sites, in the structure's order.", "Our list of phases has no other structure of this formula, so none was compared.", "r²SCAN binds monovalent Cu in halides too weakly against divalent Cu and the metal, by 0.3 to 0.5 eV for each Cu atom in our tests against measurement. So it makes the real CuCl, CuBr and CuI unstable, and halides with less Cu too stable.", "r²SCAN+rVV10 puts Cu's and Ag's filled d levels too high, so such a compound's gap is typically 0.6 to 1.1 eV too narrow, and can close."], "caution": "Some of these results are doubtful; see the notes after them.", "values": {"formation_energy_eV_per_atom": 0.104, "energy_above_hull_meV_per_atom": 332, "cohesive_energy_eV_per_atom": 4.98, "band_gap_eV": 1.85, "gap_is_direct": false, "least_direct_gap_eV": 1.86, "density_g_per_cm3": 2.72, "volume_Å3_per_atom": 12.3, "magnetic_order": "none", "formation_energy_with_spin_orbit_eV_per_atom": 0.106, "band_gap_with_spin_orbit_eV": 1.84, "least_direct_gap_with_spin_orbit_eV": 1.85, "covalent_groups_of_non_metals_per_formula_unit": {"C5H4IN": 4, "CN": 4}, "dimensions_of_bonding": 2, "is_polar": false, "nearest_neighbours_Å": {"C–H": 1.08, "C–N": 1.17, "C–C": 1.38, "Cu–C": 1.88, "Fe–N": 1.91, "C–I": 2.1}, "neighbours": {"Cu": "2 C at 1.88 and 1.90 Å, 1 N at 2.03 Å and 1 I at 3.02 Å [CuC₂NI, with angles of 82 to 123°; 2 more C at 2.90 to 3.01 Å]", "Fe": "6 N (4 at 1.91 and 2 at 2.01 Å) [FeN₆ octahedron]", "C1, C3, C11 and C12": "1 H at 1.08 Å and 2 C at 1.38 to 1.39 Å (C–C–C 117 to 119°)", "C2, C4, C9 and C10": "1 H at 1.08 to 1.09 Å, 1 N at 1.34 to 1.35 Å and 1 C at 1.38 to 1.39 Å (N–C–C 122 to 123°)", "C5 and C8": "2 C at 1.38 to 1.39 Å (120° apart) and 1 I at 2.10 Å", "C6 and C7": "1 N at 1.17 Å and 1 Cu at 1.88 to 1.90 Å (N–C–Cu 165 to 173°)", "N1": "2 C at 1.34 and 1.35 Å (118° apart) and 1 Fe at 2.01 Å", "N2 and N3": "1 C at 1.17 Å and 1 Fe at 1.91 Å (C–N–Fe 170 to 175°)", "N4": "2 C at 1.34 Å (118° apart) and 1 Cu at 2.03 Å", "H1, H2, H3, H4, H5, H6, H7 and H8": "1 C at 1.08 to 1.09 Å", "I1": "1 C at 2.10 Å", "I2": "1 C at 2.10 Å and 1 Cu at 3.02 Å (C–I–Cu 132°)"}, "lowest_mixture_of_other_formulas": [{"formula": "NH4I", "space_group": "P4/nmm", "share_of_atoms": 0.436, "formation_energy_eV_per_atom": -0.499, "structure_is_from": "the Materials Project"}, {"formula": "C", "share_of_atoms": 0.436}, {"formula": "N2", "space_group": "P4_2/mnm", "share_of_atoms": 0.054, "formation_energy_eV_per_atom": -0.047, "structure_is_from": "the Materials Project"}, {"formula": "FeN", "space_group": "F-43m", "share_of_atoms": 0.036, "formation_energy_eV_per_atom": -0.187, "structure_is_from": "the Materials Project"}, {"formula": "Cu", "share_of_atoms": 0.036}], "energy_above_that_mixture_meV_per_atom": 332}, "structure": {"cell": {"a": 7.878, "b": 8.448, "c": 10.18, "alpha": 91.17, "beta": 91.51, "gamma": 92.11}, "sites": [["Cu", "2i", 0.487, 0.7226, 0.8223], ["Fe", "1a", 0, 0, 0], ["C", "2i", 0.0186, 0.5608, 0.1961], ["C", "2i", 0.0287, 0.6818, 0.1067], ["C", "2i", 0.0365, 0.4071, 0.6783], ["C", "2i", 0.0592, 0.1355, 0.7405], ["C", "2i", 0.0754, 0.2523, 0.6471], ["C", "2i", 0.2889, 0.8212, 0.8732], ["C", "2i", 0.2935, 0.1823, 0.1465], ["C", "2i", 0.4197, 0.7176, 0.3635], ["C", "2i", 0.4427, 0.3728, 0.8661], ["C", "2i", 0.4363, 0.5596, 0.3291], ["C", "2i", 0.4622, 0.2127, 0.8404], ["C", "2i", 0.4681, 0.8349, 0.2773], ["N", "2i", 0.0096, 0.1681, 0.8633], ["N", "2i", 0.1762, 0.8902, 0.916], ["N", "2i", 0.172, 0.1173, 0.1003], ["N", "2i", 0.4948, 0.486, 0.784], ["H", "2i", 0.0542, 0.4421, 0.1684], ["H", "2i", 0.0491, 0.5007, 0.6078], ["H", "2i", 0.0703, 0.661, 0.0079], ["H", "2i", 0.0881, 0.0139, 0.7191], ["H", "2i", 0.3826, 0.4125, 0.9549], ["H", "2i", 0.3937, 0.4663, 0.3931], ["H", "2i", 0.4204, 0.126, 0.9106], ["H", "2i", 0.4541, 0.9595, 0.3001], ["I", "2i", 0.1602, 0.199, 0.4583], ["I", "2i", 0.3315, 0.7688, 0.552]], "relaxed_in": "r²SCAN+rVV10", "before_relaxation": {"source": "a measured one from the Crystallography Open Database", "space_group": "P-1", "cell": {"a": 8.387, "b": 8.605, "c": 10.407, "alpha": 92.57, "beta": 92.97, "gamma": 92.99}, "sites": [["Cu", "2i", 0.4769, 0.7167, 0.8231], ["Fe", "1a", 0, 0, 0], ["C", "2i", 0.0164, 0.5512, 0.2038], ["C", "2i", 0.0298, 0.6691, 0.123], ["C", "2i", 0.0425, 0.4183, 0.6757], ["C", "2i", 0.0621, 0.1535, 0.7337], ["C", "2i", 0.0825, 0.2666, 0.6433], ["C", "2i", 0.2813, 0.808, 0.8679], ["C", "2i", 0.3101, 0.1886, 0.1469], ["C", "2i", 0.4209, 0.7192, 0.3597], ["C", "2i", 0.4404, 0.3677, 0.8578], ["C", "2i", 0.4434, 0.5657, 0.3265], ["C", "2i", 0.4638, 0.2124, 0.8336], ["C", "2i", 0.4657, 0.8337, 0.2776], ["N", "2i", 0.0068, 0.1834, 0.8499], ["N", "2i", 0.1774, 0.8722, 0.9014], ["N", "2i", 0.1917, 0.1308, 0.1125], ["N", "2i", 0.4865, 0.4797, 0.7815], ["H", "2i", 0.0459, 0.4519, 0.1795], ["H", "2i", 0.0549, 0.4971, 0.6181], ["H", "2i", 0.0674, 0.6463, 0.0421], ["H", "2i", 0.0881, 0.0523, 0.712], ["H", "2i", 0.3893, 0.3961, 0.9319], ["H", "2i", 0.4086, 0.4898, 0.3811], ["H", "2i", 0.4323, 0.1392, 0.8916], ["H", "2i", 0.4488, 0.938, 0.2967], ["I", "2i", 0.1602, 0.2109, 0.4609], ["I", "2i", 0.3308, 0.7723, 0.5386]]}}, "measured": ["Measured at an unlisted temperature: a = 8.387 Å, b = 8.605 Å, c = 10.407 Å, α = 92.57°, β = 92.97° and γ = 92.99° (Inorganic Chemistry, 2009; COD 4301900). The relaxed volume is 9.6% smaller. In the measured cell, the relaxed fractional coordinates put every atom but H within 0.23 Å of its measured place, and every H within 0.39 Å. A measured place of H is often rough, above all where it was found with X-rays, which hardly see H and put it too near the atom that it is bonded to. One Fe atom's nearest neighbours in the measured crystal include N at 2.17 Å, and in the relaxed one those two lie 1.91 Å apart."], "notes_on_the_results": {"notes": ["DFT reaches this structure both by itself and after a learned potential has taken the relaxation's first steps. No distortion of lower symmetry was looked for, except any that an order of spins or orbitals brings, so the crystal may be unstable against one.", "Its volume ends 10% smaller and its cell's a ends 6% shorter than in the measured structure from which it began. The calculation leaves out thermal and zero-point expansion.", "An atom of Fe has a shortest bond of 1.91 Å, against 2.17 in the starting structure. So it may have ended in a lower spin state than the real crystal's, and then the structure, moments and gap aren't the real one's.", "The strongest bonds, judged by their lengths, form layers, and the shortest contact between those is H–H at 2.17 Å. Between atoms other than H it is Cu–C at 3.33 Å.", "The formation energy is relative to fcc Cu, ferromagnetic bcc Fe, graphite, N₂ molecules, H₂ molecules and solid I₂.", "No moments survive from a start with parallel spins.", "The band gap is indirect, from the zone-boundary point k = (0, 0.5, −0.5) to the zone-boundary point k = (−0.5, 0.5, 0.5). The least direct gap lies at the zone-boundary point k = (0, 0, 0.5). Here k is in the reciprocal axes of the conventional cell."]}, "run_times": {"relaxation_and_ground_state": ["The learned potential PET-OMat, first guess at the structure, which DFT may not use (55 atoms): 26 s on 4 vCPUs (AMD EPYC).", "r²SCAN+rVV10 single point, 29 runs: from 9 s (55 atoms, 12 k-points) to 90 s (110 atoms, 32 k-points, spin-polarised, light settings) on 16 vCPUs (AMD EPYC), summing to 21 min.", "r²SCAN+rVV10 relaxation, 16 runs: from 22 s (55 atoms, 36 k-points, 2 steps) to 5.8 min (110 atoms, 3×3×3 k-mesh, spin-polarised, 12 steps) on 16 vCPUs (AMD EPYC), summing to 34 min.", "r²SCAN+rVV10 single point with band energies, 2 runs (55 atoms, 18 k-points): 24 s (bands at 52 k-points) and 38 s (bands at 65 k-points) on 16 vCPUs (AMD EPYC).", "r²SCAN+rVV10+SOC single point with band energies (55 atoms, 12 k-points, bands at 13 k-points): 32 s on 16 vCPUs (AMD EPYC).", "Together these used 15 vCPU-hours."]}}